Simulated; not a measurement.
{"formula": "BaCo2As2", "space_group": "I4/mmm", "property": "plasma frequency and Fermi velocity", "method": {"name": "r²SCAN", "program": "The DFT code and BoltzTraP2 26.3.1", "known_error": "In our tests on 28 metals, its plasma frequencies missed the measured ones by 13% in the median and were mostly too high, most of all in the magnets Fe and FeSn, at 1.7 and 2.6 times the measured."}, "notes": ["BoltzTraP2 interpolated the bands from 192 irreducible k-points. The sums over the Fermi surface are at 300 K, without spin–orbit coupling, averaged over magnetic domains. The plasma frequency is Drude's, unscreened. All electrons are taken to have one mean free path λ, which isn't calculated. Correlations that make electrons heavier are left out.", "These are the figures of the magnetic order that is given, and can change much with that order.", "The remaining notes are on the crystal's structure and ground state.", "r²SCAN can give a metal moments that are too large, or that the real one lacks, and can choose the wrong order."], "caution": "The crystal's structure or ground state is in some doubt; see the notes after the results.", "structure": {"cell": {"a": 3.954, "c": 12.639}, "sites": [["Ba", "2a", 0, 0, 0], ["Co", "4d", 0, 0.5, 0.25], ["As", "4e", 0, 0, 0.3467]], "relaxed_in": "r²SCAN", "starting_structure": "a calculated one from the Materials Project"}, "values": {"plasma_frequency_eV": 3.12, "rms_fermi_velocity_1e5_m_per_s": 3.55, "resistivity_times_mean_free_path_1e-16_ohm_m2": 19.1, "lowest_plasma_frequency_eV": 2.58, "highest_plasma_frequency_eV": 3.36, "resistivity_times_mean_free_path_along_best_axis_1e-16_ohm_m2": 16.4, "resistivity_times_mean_free_path_along_worst_axis_1e-16_ohm_m2": 28.7}, "ground_state": {"method": "r²SCAN", "program": "dft", "energy_above_hull_meV_per_atom": 0, "magnetic_order": "antiferromagnetic"}, "notes_on_the_results": {"notes": ["The plasma frequency is 3.36 eV in the ab plane and 2.58 along c, with a root mean square of 3.12.", "The resistivity times λ is 16.4 × 10⁻¹⁶ Ω m² in the ab plane and 28.7 along c, with a harmonic mean of 19.1.", "The remaining notes are on the crystal's structure and ground state.", "In its magnetic order, a distortion strains the crystal by up to 1.5%, which is averaged out in the structure that is given."]}, "run_times": {"this_property": ["r²SCAN single point with band energies, 3 runs (10 atoms, 512 k-points, spin-polarised): from 2.4 min (bands at 80 k-points) to 6.9 min (bands at 320 k-points) on 16 vCPUs, summing to 14 min.", "BoltzTraP2, band interpolation and Boltzmann transport, 2 runs (10 atoms, 12 bands): 4 s (80 irreducible k-points) and 4 s (192 irreducible k-points) on 4 vCPUs (AMD EPYC).", "Together these used 3.9 vCPU-hours."]}}